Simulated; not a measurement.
{"formula": "MnBr2·4H2O", "space_group": "P2_1/c", "property": "altermagnetism and spin splitting", "method": {"name": "r²SCAN+U+rVV10 (U = 1.7 eV on Mn)", "program": "dft", "known_error": "Its classing of a given order agreed with a second analysis for all 137 antiferromagnets in our tests, so it is as sure as the calculated order and structure."}, "notes": ["These values belong to the calculated collinear order, which may well not be the real one, and another order would have others.", "The remaining notes are on the crystal's structure and ground state.", "In our tests on oxides of divalent Mn or Ni, the gap in r²SCAN with a U was mostly too narrow, by up to 1.8 eV.", "r²SCAN+U+rVV10 can choose the wrong magnetic order, or give one to a crystal that really has none."], "caution": "Some of these results are doubtful; see the notes after them.", "structure": {"cell": {"a": 6.191, "b": 9.552, "c": 12.159, "beta": 110.38}, "sites": [["Mn", "4e", 0.2524, 0.1602, 0.2384], ["O", "4e", 0.0414, 0.6134, 0.1994], ["O", "4e", 0.1681, 0.5326, 0.6402], ["O", "4e", 0.4769, 0.7235, 0.3309], ["O", "4e", 0.4875, 0.0211, 0.3666], ["H", "4e", 0.0089, 0.6495, 0.1195], ["H", "4e", 0.0134, 0.5696, 0.6024], ["H", "4e", 0.0617, 0.513, 0.1906], ["H", "4e", 0.2714, 0.5786, 0.6068], ["H", "4e", 0.3209, 0.6878, 0.2888], ["H", "4e", 0.3795, 0.5463, 0.0658], ["H", "4e", 0.4881, 0.1956, 0.087], ["H", "4e", 0.4904, 0.5798, 0.8539], ["Br", "4e", 0.0363, 0.6902, 0.9375], ["Br", "4e", 0.3549, 0.1349, 0.8923]], "relaxed_in": "r²SCAN+U+rVV10 (U = 1.7 eV on Mn)", "starting_structure": "a calculated one from the Materials Project"}, "values": {"is_altermagnet": false, "largest_spin_moment_within_a_sphere_μB": 4.26, "best_other_order_less_best_altermagnet_meV_per_magnetic_atom": -0.3}, "ground_state": {"method": "r²SCAN+U+rVV10", "program": "dft", "energy_above_hull_meV_per_atom": 0, "magnetic_order": "antiferromagnetic", "kind_of_order_is_decided_in_this_method": false}, "notes_on_the_results": {"notes": ["In the calculated order, spins are parallel out to 6.19 Å, and opposed in all of the Mn–Mn pairs at 6.32 Å and in all at 6.33 Å. The real crystal's pattern can be another.", "It isn't an altermagnet, since an inversion takes one spin's atoms to the other's, which makes the two spins' bands the same at every k-point. Of the orders that were searched, the best altermagnet lies within 0.5 meV per Mn of it, which is too close to rank. That compares the best order of each sort on the structure and k-points of the search's rougher runs, and so leaves out what each gains by relaxing.", "The remaining notes are on the crystal's structure and ground state.", "The magnetic order is undecided, since the lowest states are too close to rank with confidence.", "The gap depends on the order: in r²SCAN+U+rVV10 and on the same k-points, another state, with a net moment of 2.5 μB per formula unit, has a gap that is 0.22 eV narrower."]}}